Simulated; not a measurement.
{"formula": "Ba3Yb2O5Cl2", "space_group": "I4/mmm", "property": "relaxed structure and formation energy", "method": {"name": "r²SCAN", "program": "our DFT code", "known_error": "On oxides and halides in our tests, it missed measured formation enthalpies by 0.07 eV per atom and volumes by 1% on average."}, "notes": ["A learned potential took the relaxation's first steps, and DFT finished it. No distortion of lower symmetry was looked for, except any that an order of spins or orbitals brings, so the crystal may be unstable against one.", "The values with spin–orbit coupling rest on a further run, with no atom moved and the spins started along c. All the others leave it out. In our tests on six compounds, our DFT code and VASP differed by 0.01 eV per atom on average in the coupling's effect on the formation energy.", "The hull is built from a list of measured and predicted phases of these elements, in the same method. Most of those were relaxed by a learned potential and then loosely by DFT, which in a few left the potential's cell as it was.", "A label such as Ba1 counts that element's sites, in the structure's order.", "The formation energy is relative to bcc Ba, fcc Yb, O₂ molecules and Cl₂ molecules.", "Our list of phases has no other structure of this formula, so none was compared.", "r²SCAN binds trivalent Yb too weakly, by about 0.6 eV for each Yb atom beyond its usual error, and divalent YbCl₂ by 0.4, in our tests against measurement. It also puts Yb's filled 4f levels too high, which narrows the gap of a compound of divalent Yb or closes it.", "Its gap is called direct or indirect in the zone of the magnetic cell, which is twice as large as the crystal's primitive cell and folds its bands.", "Beside the open 4f shell of trivalent Ce, Eu or Yb, the gap in r²SCAN usually opens at the 4f levels, and was 4 to 8 times too narrow in our tests on five oxides.", "With spin–orbit coupling a gap in r²SCAN is usually too narrow, so it needn't be nearer the real one than the gap without.", "r²SCAN can choose the wrong magnetic order, or give one to a crystal that really has none."], "caution": "Some of these results are doubtful; see the notes after them.", "values": {"formation_energy_eV_per_atom": -3.174, "energy_above_hull_meV_per_atom": 0, "cohesive_energy_eV_per_atom": 5.42, "band_gap_eV": 0.85, "gap_is_direct": false, "least_direct_gap_eV": 0.93, "density_g_per_cm3": 6.39, "volume_Å3_per_atom": 19.68, "magnetic_order": "antiferromagnetic", "kind_of_order_is_decided_in_this_method": false, "net_moment_μB_per_formula_unit": 0.0, "formation_energy_with_spin_orbit_eV_per_atom": -3.195, "band_gap_with_spin_orbit_eV": 0.64, "dimensions_of_bonding": 3, "is_polar": false, "nearest_neighbours_Å": {"Yb–O": 2.09, "Ba–O": 2.73, "Yb–Cl": 2.99}, "neighbours": {"Ba1": "12 O (4 at 3.08 and 8 at 3.21 Å) [BaO₁₂ cuboctahedron]", "Ba2": "4 O at 2.73 Å and 5 Cl (4 at 3.27 and 1 at 3.34 Å)", "Yb": "5 O (1 at 2.09 and 4 at 2.20 Å) and 1 Cl at 2.99 Å [YbO₅Cl octahedron, uneven bonds, angles 83 to 97°]", "O1": "2 Yb at 2.09 Å (180° apart) and 4 Ba at 3.08 Å", "O2": "2 Yb at 2.20 Å (166° apart) and 4 Ba (2 at 2.73 and 2 at 3.21 Å)", "Cl": "1 Yb at 2.99 Å and 5 Ba (4 at 3.27 and 1 at 3.34 Å)"}, "shortest_distances_of_other_pairs_Å": {"Ba–Yb": 3.63}, "lowest_mixture_of_other_formulas": [{"formula": "BaYb2O4", "space_group": "Pnma", "share_of_atoms": 0.583, "formation_energy_eV_per_atom": -3.294, "structure_is_from": "the Materials Project"}, {"formula": "Ba2OCl2", "space_group": "Ibam", "share_of_atoms": 0.417, "formation_energy_eV_per_atom": -2.935, "structure_is_by_analogy": true}], "energy_above_that_mixture_meV_per_atom": -29}, "structure": {"cell": {"a": 4.361, "c": 24.844}, "sites": [["Ba", "2a", 0, 0, 0], ["Ba", "4e", 0, 0, 0.1611], ["Yb", "4e", 0, 0, 0.4158], ["O", "2b", 0, 0, 0.5], ["O", "8g", 0, 0.5, 0.0949], ["Cl", "4e", 0, 0, 0.2954]], "relaxed_in": "r²SCAN", "before_relaxation": {"source": "a calculated one from the Open Quantum Materials Database", "space_group": "I4/mmm", "cell": {"a": 4.372, "c": 24.585}, "sites": [["Ba", "2a", 0, 0, 0], ["Ba", "4e", 0, 0, 0.1623], ["Yb", "4e", 0, 0, 0.4121], ["O", "2b", 0, 0, 0.5], ["O", "8g", 0, 0.5, 0.0949], ["Cl", "4e", 0, 0, 0.2935]]}}, "notes_on_the_results": {"notes": ["Through its 12 O, Ba1 shares faces with 6 Ba and 8 Yb, and corners with 12 Ba. Through its 4 O and 5 Cl, Ba2 shares faces with 5 Ba and 4 Yb, edges with 4 Ba, and corners with 8 Ba and 1 Yb. Through its 5 O and 1 Cl, Yb shares faces with 8 Ba, and corners with 1 Ba and 5 Yb (Yb–O–Yb 166 to 180°).", "The relaxed crystal is itself among the listed phases, one from our own calculations.", "The magnetic order is undecided, since the lowest states are too close to rank with confidence.", "The gap depends on the order: in r²SCAN and on the same k-points, another state, with a net moment of 2.0 μB per formula unit, has a gap that is 0.27 eV narrower.", "In its magnetic order, a distortion strains the crystal by up to 0.2%, which is averaged out in the structure that is given."]}, "run_times": {"relaxation_and_ground_state": ["Our DFT code, r²SCAN single point, 11 runs (12 atoms): from 24 s (128 k-points, light settings) to 2.3 min (100 k-points, spin-polarised, light settings) on 4 vCPUs (AMD EPYC), summing to 12 min.", "Our DFT code, r²SCAN single point, 13 runs (spin-polarised): from 20 s to 3.0 min (both of those: 24 atoms, 64 k-points, light settings) on 16 vCPUs (AMD EPYC), summing to 18 min.", "Our DFT code, r²SCAN relaxation, 5 runs (spin-polarised): from 81 s (12 atoms, 96 k-points, 8 steps) to 3.4 min (24 atoms, 48 k-points, 4 steps) on 16 vCPUs (AMD EPYC), summing to 13 min.", "Our DFT code, r²SCAN single point with band energies, 3 runs (24 atoms, spin-polarised): from 70 s (36 k-points, bands at 12 k-points) to 1.9 min (72 k-points, bands at 76 k-points) on 16 vCPUs (AMD EPYC), summing to 4.7 min.", "Our DFT code, r²SCAN+SOC single point with band energies, 2 runs (24 atoms, 36 k-points): 9.0 min (bands at 12 k-points) and 22 min (with a search for the band edges over many further k-points) on 16 vCPUs (AMD EPYC).", "Together these used 18 vCPU-hours."]}}